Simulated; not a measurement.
{"formula": "CaSbAsO6", "space_group": "P-31c", "property": "band gap under pressure", "method": {"name": "r²SCAN, from cells of slightly less and more volume with the shape and atoms relaxed, at 0 K", "program": "dft", "known_error": "In our tests of r²SCAN on nine mostly stiff crystals without moments, the gap's dE/d ln V was on average 1.0 eV from the measured one and its dE/dP 7 meV per GPa, though a soft crystal's error per GPa can be many times that."}, "notes": ["The slopes leave out spin–orbit coupling, which can change them.", "The remaining notes are on the crystal's structure and ground state.", "The gap in r²SCAN is typically 20 to 30% too narrow, by our tests."], "structure": {"cell": {"a": 5.058, "c": 10.092}, "sites": [["Ca", "2b", 0, 0, 0], ["Sb", "2c", "1/3", "2/3", 0.25], ["As", "2d", "2/3", "1/3", 0.25], ["O", "12i", 0.021, 0.3829, 0.6453]], "relaxed_in": "r²SCAN", "starting_structure": "a calculated one from the Alexandria database"}, "values": {"gap_slope_with_pressure_meV_per_GPa": 47.1, "gap_slope_with_log_volume_eV": -5.06, "least_direct_gap_slope_with_log_volume_eV": -5.31, "hydrostatic_bulk_modulus_GPa": 107}, "ground_state": {"method": "r²SCAN", "program": "dft", "energy_above_hull_meV_per_atom": 15, "band_gap_eV": 3.92, "band_gap_with_spin_orbit_eV": 3.93, "magnetic_order": "none"}, "notes_on_the_results": {"notes": ["With 2% less and more volume (steps of 0.02 in ln V), and the shape and atoms relaxed, the pressure changes by +2.25 and −2.05 GPa, which is a bulk modulus of 107 GPa. Each 1% of volume changes a by 0.17% and c by 0.67%.", "The r²SCAN gap changes by +102 meV when squeezed and by −100 meV when stretched, so dE/d ln V is −5.06 eV and dE/dP is 47.1 meV per GPa.", "The least direct gap changes by +107 meV when squeezed and by −105 meV when stretched, so its dE/d ln V is −5.31 eV and its dE/dP is 49.5 meV per GPa."]}, "run_times": {"this_property": ["r²SCAN relaxation in a fixed cell, 5 runs (18 atoms, 256 k-points): from 10 s (1 step) to 19 s (4 steps) on 16 vCPUs (AMD EPYC), summing to 71 s.", "r²SCAN single point with band energies, 3 runs (18 atoms, 48 k-points, bands at 30 k-points): 13 to 16 s each on 4 vCPUs (AMD EPYC), summing to 44 s.", "Together these used 22 vCPU-minutes."]}}